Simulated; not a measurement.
{"formula": "RbNiBr3", "space_group": "P6_3/mmc", "property": "relaxed structure and formation energy", "method": {"name": "r²SCAN+U+rVV10 (U = 2.4 eV on Ni)", "program": "dft", "known_error": "On oxides and halides with a U in our tests, it missed measured formation enthalpies by 0.03 eV per atom and volumes by 2% on average. Its competing phases and elements may have used one too. Put on one zero, their energies agreed within 0.13 meV per atom in nine of ten, but about one magnetic run in fifty ended in another state."}, "notes": ["A learned potential took the relaxation's first steps, and DFT finished it. No distortion of lower symmetry was looked for, except any that an order of spins or orbitals brings, so the crystal may be unstable against one.", "The hull is built from a list of measured and predicted phases of these elements, in the same method. Most of those were relaxed by a learned potential and then loosely by DFT, which in a few left the potential's cell as it was.", "The energies of the metals with a U, and of O₂, F₂ and Cl₂, each have a shift that is fitted to measured formation enthalpies.", "The formation energy is relative to bcc Rb, Ni's fitted energy and solid Br₂.", "Its gap is called direct or indirect in the zone of the magnetic cell, which is twice as large as the crystal's primitive cell and folds its bands.", "In our tests on five chlorides and bromides, the gap in r²SCAN with a U was up to 1.5 eV too narrow.", "r²SCAN+U+rVV10 can choose the wrong magnetic order, or give one to a crystal that really has none."], "values": {"formation_energy_eV_per_atom": -1.217, "energy_above_hull_meV_per_atom": 0, "band_gap_eV": 2.7, "gap_is_direct": true, "least_direct_gap_eV": 2.7, "density_g_per_cm3": 4.49, "volume_Å3_per_atom": 28.41, "magnetic_order": "antiferromagnetic", "kind_of_order_is_decided_in_this_method": true, "net_moment_μB_per_formula_unit": 0.0, "dimensions_of_bonding": 3, "is_polar": false, "nearest_neighbours_Å": {"Ni–Br": 2.56, "Rb–Br": 3.64}, "neighbours": {"Rb": "12 Br (6 at 3.64 and 6 at 3.78 Å) [RbBr₁₂ anticuboctahedron]", "Ni": "6 Br at 2.56 Å [NiBr₆ octahedron]", "Br": "2 Ni at 2.56 Å (74° apart) and 4 Rb (2 at 3.64 and 2 at 3.78 Å)"}, "shortest_distances_of_other_pairs_Å": {"Ni–Ni": 3.09}, "lowest_mixture_of_other_formulas": [{"formula": "NiBr2", "space_group": "R-3m", "share_of_atoms": 0.6, "formation_energy_eV_per_atom": -0.666, "structure_is_from": "the Materials Project"}, {"formula": "RbBr", "space_group": "Pm-3m", "share_of_atoms": 0.4, "formation_energy_eV_per_atom": -1.985, "structure_is_from": "the Materials Project"}], "energy_above_that_mixture_meV_per_atom": -24}, "measured": ["Measured at an unlisted temperature: a = 7.268 Å and c = 6.208 Å (Acta Chemica Scandinavica 23, 2055, 1969; COD 1527093). The relaxed volume is the same. In the measured cell, the relaxed fractional coordinates put every atom within 0.06 Å of its measured place.", "The measured magnetic order is antiferromagnetic, in a triangular pattern (quoted by Collins and Petrenko, arXiv:cond-mat/9706153, 1997).", "A real order can be non-collinear, or repeat over a longer distance than any of the few arrangements that are calculated.", "Measured: volume 28.40 Å³/atom (diffraction)."], "structure": {"cell": {"a": 7.283, "c": 6.185}, "sites": [["Rb", "2c", "1/3", "2/3", 0.25], ["Ni", "2a", 0, 0, 0], ["Br", "6h", 0.8385, 0.677, 0.25]], "relaxed_in": "r²SCAN+U+rVV10 (U = 2.4 eV on Ni)", "before_relaxation": {"source": "a measured one from the Crystallography Open Database", "space_group": "P6_3/mmc", "cell": {"a": 7.268, "c": 6.208}, "sites": [["Rb", "2c", "1/3", "2/3", 0.25], ["Ni", "2a", 0, 0, 0], ["Br", "6h", 0.843, 0.686, 0.25]]}}, "notes_on_the_results": {"notes": ["Through its 6 Br, Ni shares faces with 2 Ni. That count leaves out Rb.", "The RbBr in the mixture lies 3 meV per atom below its usual form, which is in space group Fm-3m (COD 9009737).", "Learned potentials relaxed some other structures of this formula and put them higher, and DFT didn't calculate them. The nearest is in space group Pm-3m, and is estimated to lie about 95 meV per atom higher.", "The relaxed crystal is itself among the listed phases, one from the Materials Project, and the Materials Project or the COD lists a sample in its space group.", "Occupations of the d shells' natural orbitals, out of 1 for each spin, with U = 2.4 eV on Ni: Ni, majority 1.00 × 5 and minority 1.00 × 3, 0.20 × 2."]}, "run_times": {"relaxation_and_ground_state": ["r²SCAN+U+rVV10 single point, 7 runs: from 8 s (10 atoms, 4×4×4 k-mesh, spin-polarised, light settings) to 19 s (10 atoms, 6×6×6 k-mesh, spin-polarised) on 4 vCPUs (AMD EPYC), summing to 76 s.", "r²SCAN+U+rVV10 single point, 4 runs (20 atoms, spin-polarised): from 8 s (32 k-points, light settings) to 13 s (108 k-points) on 16 vCPUs (AMD EPYC), summing to 42 s.", "r²SCAN+U+rVV10 relaxation (10 atoms, 36 k-points, spin-polarised, 5 steps): 15 s on 4 vCPUs (AMD EPYC).", "r²SCAN+U+rVV10 single point with band energies, 2 runs (20 atoms, 108 k-points, spin-polarised): 44 s (bands at 37 k-points) and 49 s (bands at 59 k-points) on 16 vCPUs.", "Together these used 42 vCPU-minutes."]}}